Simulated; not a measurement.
{"formula": "SrAg3O4", "space_group": "Pm-3n", "property": "optical response and colour of a metal", "method": {"name": "r²SCAN", "program": "dft", "known_error": "In our tests on 21 metals, its reflectance near 633 nm missed the measured one by 4 percentage points in the median, but by 19 to 28 in copper, TiN and AuAl₂, and in an earlier test by 38 in VN."}, "notes": ["The spectrum is that of independent particles, without local fields or spin–orbit coupling. The free electrons' damping isn't calculated, but taken as 0.1 eV. The transitions between bands are smeared by 0.1 eV, and their lifetimes, which would smooth peaks and dips, are left out.", "A reflectance is a flat surface's at normal incidence, and the colour is that of its mirror reflection in daylight. They and ε are means over polarisations. The film is free-standing and has that mean ε, and the sunlight is AM1.5G. The sphere is far smaller than the wavelength, and a value for a range is a mean over photon energy. The dip is the lowest clear local minimum from 390 to 750 nm, and its place is only rough.", "r²SCAN puts the filled d bands of Ag too high, so any transitions from them begin too low, in a true metal by some tenths of an eV.", "The lowest plasmon is taken as the first energy at which ε₁ rises through zero with an ε₂ under 2, or under 5 if that zero is sharp. The strongest peak of energy loss can lie far higher."], "caution": "The crystal's structure or ground state is in some doubt; see the notes after the results.", "structure": {"cell": {"a": 6.059}, "sites": [["Ag", "6c", 0.25, 0, 0.5], ["Sr", "2a", 0, 0, 0], ["O", "8e", 0.25, 0.25, 0.25]], "relaxed_in": "r²SCAN", "starting_structure": "a calculated one, made by putting other elements into a structure from the Materials Project or the Crystallography Open Database and relaxing it with the learned potential PET-OMat"}, "values": {"unscreened_plasma_energy_of_free_electrons_eV": 2.94, "lowest_plasmon_eV": 1.68, "interband_onset_eV": null, "width_of_clear_window_above_plasmon_eV": 0.12, "reflectance_percent": {"450 nm": 30, "550 nm": 26, "633 nm": 17, "650 nm": 13}, "permittivity_at_633_nm": {"ε1": 4.3, "ε2": 2.7}, "dip_in_reflectance": {"wavelength_nm": 710, "reflectance_percent": 4}, "interband_ε2": {"0.5 eV": 51, "0.75 eV": 8.2, "1 eV": 11, "1.25 eV": 6.0, "1.5 eV": 1.3, "2 eV": 3.3, "3 eV": 5.2, "5 eV": 4.7}, "colour_CIELAB": {"L*": 54, "a*": 3, "b*": -7, "C*": 8}, "sunlight_absorbed_by_an_opaque_piece_percent": 57, "daylight_through_a_10_nm_film_percent": 64, "absorption_of_a_small_sphere_in_water_um2_per_um3": {"400 to 700 nm": 18, "700 to 1350 nm": 25}, "mean_interband_ε2_from_800_to_2500_nm": 11}, "ground_state": {"method": "r²SCAN", "program": "dft", "energy_above_hull_meV_per_atom": 0, "magnetic_order": "none"}, "notes_on_the_results": {"notes": ["With the transitions between bands, the lowest plasmon lies at 1.68 eV, where the mean ε₁ rises through zero and ε₂, with the free electrons' part, is 0.95.", "Up to 8 eV, the mean ε₂ of the transitions between bands has local peaks of 5.5 at 2.2 eV, 7.6 at 2.8 eV and 5.1 at 5.2 eV. It is already over 1 at 0.3 eV, the lowest energy that is looked at, so no onset is given. But it falls under 1 higher up. Counting only energies below 5 eV, it stays there longest from 1.56 eV, and that stretch ends at 1.80 eV. It stays under 1 from the plasmon up to 1.80 eV, which is a clear window of 0.12 eV.", "Between 0.5 and 5 eV, a small sphere of it in water absorbs with its most prominent peak at 1.51 eV, where its cross-section for each volume is 105 μm² per μm³ and ε is −3.2 + 1.5i. The sphere's plasmon needs ε₁ near −3.5 and a small ε₂.", "The remaining notes are on the crystal's structure and ground state.", "By the formula's charges, there are holes on its Ag or its anions, which r²SCAN may spread too far. So the real crystal may have moments or a gap, as most other salts with such holes do in our calculations."]}, "run_times": {"this_property": ["r²SCAN single point with independent-particle optics (16 atoms, 7×7×7 k-mesh, 173 bands, k·p interpolation between the k-points): 47 s on 4 vCPUs (AMD EPYC)."]}}